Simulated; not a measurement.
{"formula": "AuSbS2", "space_group": "P-1", "property": "Mössbauer parameters", "of": {"nucleus": "121Sb"}, "method": {"name": "r²SCAN+rVV10", "program": "dft", "known_error": "In our tests its isomer shifts missed 16 measured ones by 0.5 mm/s on average, and its quadrupole couplings missed 83 measured ones of various elements, three of them Sb's, by 10% in the median."}, "notes": ["The parameters are for atoms at rest. Velocities are for the γ ray of 37.13 keV. The coupling is eQVzz, for the ground level's tabulated quadrupole moment Q of −543 mb (Stone, IAEA, INDC(NDS)-0833, 2021).", "The isomer shift is against InSb, from the density at the nucleus by a straight line that is fitted to the measured shifts of 16 sites. In our tests that line put InSb itself at +0.47 mm/s, and not at zero. How well it ranks similar crystals hasn't been tested.", "Spin–orbit coupling is left out, which can move the gradients at and beside Au and Sb. In our tests it moved some heavy elements' by next to nothing, and Bi's in Bi₂Se₃ by over half.", "The remaining notes are on the crystal's structure and ground state.", "The gap in r²SCAN+rVV10 is typically 20 to 30% too narrow, by our tests."], "caution": "The crystal's structure or ground state is in some doubt; see the notes after the results.", "structure": {"cell": {"a": 5.561, "b": 6.46, "c": 6.531, "alpha": 117.8, "beta": 84.66, "gamma": 100.7}, "sites": [["Au", "2i", 0.0389, 0.472, 0.2285], ["Sb", "2i", 0.3577, 0.1092, 0.3129], ["S", "2i", 0.2295, 0.8757, 0.8613], ["S", "2i", 0.4037, 0.7206, 0.2735]], "relaxed_in": "r²SCAN+rVV10", "starting_structure": "a calculated one from the Alexandria database"}, "values": {"sites": {"Sb": {"isomer_shift_mm_per_s": -4.73, "quadrupole_coupling_mm_per_s": 9.41, "Vzz_1e21_V_per_m2": -21.5, "asymmetry": 0.51, "Vzz_axis": "at 43° to its shortest bond (to S)"}}}, "ground_state": {"method": "r²SCAN+rVV10", "program": "dft", "energy_above_hull_meV_per_atom": 86, "magnetic_order": "none"}, "notes_on_the_results": {"notes": ["By Löwdin's projections, Sb's valence shell holds 1.83 s and 2.47 p electrons, of which the p orbital along the axis of Vzz holds 0.96 electrons, and the two across it 0.75 each on average. These counts move charge from anions to cations, so they compare only between sites with like neighbours, and to about 0.03 electron. In our tests such counts followed large changes of a gradient, but not always those of about 10%. In a few test crystals an s electron was worth about −19 mm/s of shift, and a p electron +1.", "The remaining notes are on the crystal's structure and ground state.", "The crystal's relaxation moved far from the starting structure.", "Another structure of this formula, one built by analogy in space group C2/c, lies 39 meV per atom below the crystal."]}, "run_times": {"this_property": ["r²SCAN+rVV10 single point with electric field gradients (8 atoms, 210 k-points): 9 s on 16 vCPUs (AMD EPYC).", "r²SCAN+rVV10 single point (8 atoms, 210 k-points): 12 s on 16 vCPUs (AMD EPYC).", "Together these used 5.6 vCPU-minutes."]}}